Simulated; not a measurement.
{"property": "binding of a point defect to a dislocation", "host": "AlN", "host_structure": "wurtzite", "dislocation": "perfect basal screw dislocation", "burgers_vector": "1/3⟨11-20⟩, 3.11 Å long", "line": "⟨11-20⟩", "form": "shuffle set, in the middle of a six-membered ring (rings as seen along the line)", "defect": "V in place of Al", "series": ["Substitutes for Al, and its vacancy, at the perfect basal screw dislocation (shuffle set) in AlN, by defect", "V in place of Al at the dislocations of AlN, by dislocation"], "definition": "The defect's energy in the perfect crystal less that at its best place found at the core, each over the same cell without it, so that a positive value means attraction. The defect is defined by the atoms added and removed, and may take any shape. The main value has the Fermi level at the middle of each method's own gap, and on each side the charge that HSE06 makes stable there, among those found. The cores' own bands keep their filling.", "cell": "A periodic cell of 576 atoms, 12.4 Å long along the line, has two straight dislocations of opposite sign. Each lies 15 Å from the nearest other, and the cell was strained to cancel its mean stress, except along the line. They were begun undissociated, and the cell is too small for widely split partials. One dislocation takes the defect.", "method": "Plane-wave PAW DFT in our DFT code, at 0 K, with no vibrations or spin–orbit coupling. Every run has a cutoff of 330 eV (the middle of its fade, and below the program's default for many elements) and Gaussian smearing of 0.01 eV. r²SCAN relaxed the structures, at its own lattice. The values in HSE06 and a dielectric-dependent r²SCAN hybrid (23.6% exact exchange, which is 1/ε∞ in r²SCAN) are single points on those. Each supercell's energy follows our DFT code's search for lower electronic states, magnetic ones included. The reference is a perfect supercell of 576 atoms with the same length along the line. Forces are under 0.02 eV/Å, at the k-point (¼, ¼, ¼). Charged cells have Kumagai and Oba's correction, with r²SCAN's static permittivity (a mean of 8.2), and the two cells are aligned by the potential at the atoms farthest from the cores. A charge counts only where our own test finds its carriers bound to the defect, and not spread through the cell or along a core. A carrier that only a hybrid's own relaxation would trap is missed.", "search": "At the core the learned potential PET-OMat made 57 relaxations, from unlike sites and from random leaps. At each charge of the main search another learned potential relaxed 35 starts. DFT relaxed 18 structures: the lowest of those and some sites picked for their strain or bonding, and at other charges its own lowest and some with a bond opened. The perfect crystal was searched likewise, with 6 in DFT.", "known_errors": "This kind of calculation missed its small check against measurements. In Si, r²SCAN binds neutral O 44% and neutral B 90% more strongly than measured, and neutral Au 53% more weakly, though measurements average over sites. A weaker check of sites, mostly against images of nitride alloys, passed with 9 of 10: in eight cases in GaN, AlN and diamond (four from one experiment) r²SCAN puts the solute on the observed side of the core, as its size alone would, and in GaN it picks the dislocation that gathers more Al, but not the one that gathers more Mg. Binding energies in other hosts, and the charge levels, are unchecked. In 15 repeats, a cell with 1.8 times the atoms changed r²SCAN's binding by 0.025 eV (3%) on average, and by up to 0.08 eV (20%) for a charged dopant in GaAs. In 5, a longer line changed it by 0.016 eV (1%) on average. In 29 random cases, two searches from different seeds, one twice as wide and neither with exchanges of atoms, gave main values within 0.05 eV in 25. For a vacancy and an interstitial in SiC they differed by 0.6 and 0.7 eV (19 and 66%). In 6 cases the energy at some charge differed by over 0.1 eV, so the other charges and the levels are less sure. On 67 bindings in 14 semiconductors, r²SCAN in VASP differed by 0.024 eV (2%) on average, and at most by 0.18 eV (43%), for Cu in InP. That leaves out five in which VASP ended in another spin state, and those in which it gave no value. In 58 tests of r²SCAN, PBEsol and RPBE on small cells, these settings gave forces within 0.5% of those at 600 eV with the default cores.", "charge": {"at_the_core": 0, "in_the_perfect_crystal": 0}, "binding_energy_eV": {"r²SCAN": 0.93, "HSE06": 0.85, "dielectric-dependent r²SCAN hybrid": 0.88}, "agreement": "All find attraction. They span 0.08 eV, or 9% of their mean size.", "second_code": {"about": "r²SCAN single points on the same structures and k-points, in VASP at 520 eV with its own PAW files and from the same starting moments, with the charge 0 on both sides.", "binding_eV": {"VASP": 0.94, "our DFT code": 0.93}}, "by_charge": {"+2": {"r²SCAN at the core": "4 N at 1.71–2.01 Å, 0.0 μB", "r²SCAN in the perfect crystal": "4 N at 1.82 Å, 0.0 μB", "binding_eV": {"r²SCAN": 0.64, "HSE06": 0.6}}, "+1": {"r²SCAN at the core": "4 N at 1.90–2.02 Å, 1.0 μB", "r²SCAN in the perfect crystal": "4 N at 1.87–1.92 Å, 1.0 μB", "binding_eV": {"r²SCAN": 0.65, "HSE06": 0.54}}, "0": {"r²SCAN at the core": "4 N at 1.97–2.10 Å, 2.0 μB", "r²SCAN in the perfect crystal": "4 N at 1.97–2.01 Å, 2.0 μB", "binding_eV": {"r²SCAN": 0.93, "HSE06": 0.85}}, "−1": {"r²SCAN at the core": "4 N at 2.08–2.23 Å, 3.0 μB", "r²SCAN in the perfect crystal": "4 N at 2.05–2.11 Å, 3.0 μB", "binding_eV": {"r²SCAN": 1.88, "HSE06": 1.85}}, "−2": {"r²SCAN at the core": "4 N + 1 Al at 2.13–2.54 Å, 4.0 μB, but not stable while the clean core is neutral, so the core itself may hold these carriers", "r²SCAN in the perfect crystal": "4 N at 2.05–2.18 Å, 4.0 μB, and metastable, as freeing carriers to a band gains 0.21 eV"}}, "charge_levels": {"about": "Transitions between the charges that count, in eV above the perfect crystal's valence edge, so with no shallow, hydrogen-like ones. HSE06 has only the charges that r²SCAN makes stable, or nearly so, in or near its gap, at the core or in the crystal. The core's are given only within the window in which the clean core stays neutral, as judged by the clean array's bands and by opening a bond to trap two carriers, with like trials of one. Here it's narrowed by a deeper trap, which separate runs found by relaxing a guest's charged form without the guest.", "r²SCAN": {"crystal's_gap": 4.91, "in_the_perfect_crystal": {"+2/+1": 1.18, "+1/0": 2.01, "0/−1": 4.19}, "window": [0.28, 4.6], "at_the_core": {"+2/+1": 1.17, "+1/0": 1.73, "0/−1": 3.24}, "binding_eV_with_the_Fermi_level_at_the_window's_ends": [0.64, 1.88]}, "HSE06": {"crystal's_gap": 5.59, "in_the_perfect_crystal": {"+2/+1": 1.34, "+1/0": 2.3, "0/−1": 4.68}, "window": [0.27, 5.17], "at_the_core": {"+2/+1": 1.4, "+1/0": 1.99, "0/−1": 3.68}, "binding_eV_with_the_Fermi_level_at_the_window's_ends": [0.6, 1.85]}}, "by_place": {"about": "r²SCAN's binding at each unlike place that it relaxed, with the charge 0 there and in the perfect crystal.", "columns": ["x from the core's middle (Å)", "y", "the clean site's volume (% over the crystal's)", "nearest atoms", "binding (eV)"], "rows": [[1.0, -0.9, 3.4, "4 N at 1.97–2.10 Å", 0.93], [-0.7, 1.6, 2.7, "4 N at 1.96–2.10 Å", 0.8], [-1.7, -0.8, 0.8, "4 N at 1.91–2.12 Å", 0.72], [1.9, 1.6, -0.3, "4 N at 1.95–2.02 Å", 0.3], [7.3, 6.6, 0.0, "4 N at 1.97–2.00 Å", 0.0, "between the dislocations"]]}, "structures_in_r²SCAN": {"about": "Of the main states. Atoms are given in Å from the guest, with z along the line, and at the core y normal to (0001). The crystal's nearest neighbours are 1.89 Å apart. A Löwdin charge depends on its basis, and suits only a comparison of the two places.", "clean_core": {"period_ang": 3.11, "in_6.21_ang_of_line": {"rings_of_3_4_5_or_7_atoms": {}, "atoms_without_their_four_usual_neighbours": {}}, "shortest_and_longest_bonds_ang": {"Al–N": [1.84, 2.08]}, "least_and_greatest_bond_angle_deg": [91, 133]}, "at_the_core": {"ang_from_the_core's_middle": 1.3, "clean_site's_Voronoi_volume_percent_over_the_crystal's": 3.4, "clean_site's_neighbours": {"N": 4}, "electron's_potential_energy_at_the_clean_site_over_the_far_atoms'_eV": -0.65, "nearest_atoms": "4 N at 1.97–2.10 Å", "ang_off_its_site": 0.08, "host_atoms_that_moved_over_0.3_bonds": 0, "Lowdin_charge_e": 1.27, "moment_added_to_the_cell_muB": 2.0, "guest's_Hirshfeld_moment_muB": 1.74, "atoms": ["V 0.00 0.00 0.00", "N 1.06 -0.58 1.56", "N 1.02 -0.59 -1.66", "N 0.01 1.98 0.67", "N -1.76 -0.59 -0.99", "Al -2.71 0.07 0.45", "N -1.65 -0.54 2.17", "Al 0.96 2.52 -0.91", "Al 1.00 -2.46 1.34", "N 0.04 -3.02 -0.27", "Al 0.05 0.03 3.09", "Al -1.75 -2.46 -0.71", "Al 2.76 0.03 -1.43", "N -0.02 1.91 -2.48", "Al 0.02 0.00 -3.18", "Al 0.99 -2.46 -1.79", "Al 2.80 0.04 1.70", "N -2.74 1.92 -0.12", "Al -1.75 2.53 1.32"]}, "in_the_perfect_crystal": {"nearest_atoms": "4 N at 1.97–2.01 Å", "ang_off_its_site": 0.06, "host_atoms_that_moved_over_0.3_bonds": 0, "Lowdin_charge_e": 1.22, "moment_added_to_the_cell_muB": 2.0, "guest's_Hirshfeld_moment_muB": 1.73, "relaxation_volume_from_the_cell's_pressure_ang3": 3.7, "atoms": ["V 0.00 0.00 0.00", "N -0.95 -0.55 1.63", "N -0.95 -0.55 -1.63", "N 1.89 -0.55 0.00", "N 0.00 2.01 0.00", "N 0.00 -2.98 0.00", "Al 1.82 -2.44 0.00", "Al -0.91 -2.44 -1.57", "Al -0.91 -2.44 1.57", "Al 1.80 2.56 0.00", "Al -0.90 2.56 -1.56", "Al -0.90 2.56 1.56", "Al 0.00 0.07 3.13", "Al 0.00 0.07 -3.13", "Al 2.72 0.07 -1.57", "Al 2.72 0.07 1.57", "Al -2.72 0.07 1.57", "Al -2.72 0.07 -1.57"]}}, "run_times": ["r²SCAN relaxation of the host alone in the dipole's cell, with a search for lower electronic states, in our DFT code (576 atoms): 324 s on 16 vCPUs (AMD EPYC).", "a search of a defect's sites and shapes, with the learned potential PET-OMat, 2 runs (576 atoms): 232 to 252 s each on 16 vCPUs (AMD EPYC).", "r²SCAN relaxation of the defect in the dipole's cell, with a search for lower electronic states, in our DFT code, 18 runs (576 atoms): 27 to 67 s each on one H100.", "relaxations with a learned potential, and not DFT, 10 runs (576 atoms): 3 to 11 s each on one shared H100.", "HSE06 single point of the defect in the dipole's cell, with a search for lower electronic states, in our DFT code, 5 runs (576 atoms): 44 to 69 s each on one H100.", "HSE06 single point of the host alone in the dipole's cell, with a search for lower electronic states, in our DFT code (576 atoms): 27 s on one H200.", "r²SCAN relaxation of carriers that the clean core traps, in the dipole's cell, with a search for lower electronic states, in our DFT code, 4 runs (576 atoms): 396 to 1,771 s each on 16 vCPUs (AMD EPYC, Intel Xeon).", "HSE06 single point of carriers that the clean core traps, in the dipole's cell, with a search for lower electronic states, in our DFT code (576 atoms): 1,418 s on 32 vCPUs (AMD EPYC).", "dielectric-dependent r²SCAN hybrid single point of the defect in the dipole's cell, with a search for lower electronic states, in our DFT code (576 atoms): 128 s on one H100.", "dielectric-dependent r²SCAN hybrid single point of the host alone in the dipole's cell, with a search for lower electronic states, in our DFT code (576 atoms): 50 s on one H200.", "r²SCAN relaxation of the host alone in the perfect supercell, with a search for lower electronic states, in our DFT code (576 atoms): 280 s on 16 vCPUs (AMD EPYC).", "r²SCAN relaxation of the defect in the perfect supercell, with a search for lower electronic states, in our DFT code, 6 runs (576 atoms): 27 to 64 s each on one H100.", "HSE06 single point of the defect in the perfect supercell, with a search for lower electronic states, in our DFT code, 5 runs (576 atoms): 34 to 163 s each on one H100.", "HSE06 single point of the host alone in the perfect supercell, with a search for lower electronic states, in our DFT code (576 atoms): 33 s on one H100.", "dielectric-dependent r²SCAN hybrid single point of the defect in the perfect supercell, with a search for lower electronic states, in our DFT code (576 atoms): 54 s on one H100.", "dielectric-dependent r²SCAN hybrid single point of the host alone in the perfect supercell, with a search for lower electronic states, in our DFT code (576 atoms): 37 s on one H200."]}